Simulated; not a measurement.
{"material": "Ni(001) on WO₃(010) (monoclinic tungsten trioxide structure)", "family": "metal films on oxides and halides", "design": {"metal": "Ni(001)", "substrate": "WO3(010)"}, "interface": "Ni(001) on WO₃(010) (monoclinic tungsten trioxide structure)", "metal_structure": "fcc", "model": "A clean film on a clean face, at 0 K. It is strained to a common cell with at least six of its atoms to a layer, and never to a smaller one or a multiple of that, even where the two lattices match, so it usually meets the face at many different sites. The work of adhesion is the work to part them, or twice the metal's surface energy if that is less. The contact angle follows from it by the Young–Dupré equation.", "method": "r²SCAN+rVV10 with PAW at 450 eV, in the DFT code. The learned potential PET-MAD searched for the face's reconstruction and the film's placing, and DFT relaxed the lowest that it found, with the ceramic's lower half held and the film's outer layers rigid. There is no dipole correction. Each material's crystal and surface energy, and an insulator's band edges, were calculated once beforehand, and aren't among this design's timed runs.", "check_against_measurements": {"summary": "The work of adhesion was compared with published wetting, mostly read at second hand (Harding 1970, Ogino 1973, Li 1992, Gladkikh 2015, and others). Nearly all is of liquid drops, whose works were divided by 0.78, the median ratio of the liquids' measured tensions to the calculated surface energies. On 46 pairs, changes were 0.73 J/m² off, against 0.84 for predicting none, but changes of substrate alone were no better than predicting none, and Fe, Co and Ni on silica came out about 1 J/m² too low. So the least change is supported only for a change of metal. A single contact angle, fitted to all pairs, does better, at 0.60. Pairs that reacted in the laboratory were left out, though some are allowed here, such as Ti on MgO. The angle was not scored, and the height and the barrier are unchecked. Three pairs that were found later, on Y₂O₃ and BaTiO₃, were missed by 0.4 to 0.6 J/m², and leave those figures nearly as they are. Only 16 of the listed crystals were compared, so the rest are unchecked, as are films of Sb, Bi and compounds.", "properties": {"work of adhesion": {"bar": "missed, with an error in a change of 0.73 J/m² where at most 0.45 was allowed, and 73% of signs right where 80% were needed", "least_change_taken_as_resolved": "0.8 J/m²"}}, "failed": {"a work of adhesion's change between two substrates": "an error in a change of 0.68 J/m², against a bar of 0.45 and 0.60 for predicting no change"}}, "warnings": ["A barrier below about 1 eV may be no barrier at all, since r²SCAN's Fermi level stops near its own conduction edge, which lies up to 0.8 eV below HSE06's.", "The pair was screened for reactions by a potential with no spin, which can miss this metal's.", "There is no Hubbard U, and no spin unless the metal is a magnet, so electrons that pass to the oxide's cations are poorly described."], "work_of_adhesion_J_per_m2": 1.12, "work_to_part_J_per_m2": 1.12, "work_to_part_before_sides_relax_J_per_m2": 1.72, "work_to_part_by_PET_MAD_J_per_m2": 0.77, "given_back_as_sides_relax_J_per_m2": {"film": 0.03, "ceramic": 0.57}, "contact_angle_degrees": 128, "metal_surface_energy_J_per_m2": 2.91, "ceramic_surface_energy_mean_of_both_faces_J_per_m2": 0.78, "first_layer_above_highest_ceramic_atom_angstrom": 1.4, "first_layer_to_nearest_ceramic_atom": {"Ni–O": {"least_angstrom": 1.9, "mean_angstrom": 2.58, "film_atoms": 9, "film_atoms_near_the_least": 4, "near_means_within_angstrom": 0.35}, "Ni–W": {"least_angstrom": 3.29, "mean_angstrom": 3.69, "film_atoms": 9, "film_atoms_near_the_least": 4, "near_means_within_angstrom": 0.35}}, "in_the_top_angstrom_of_a_cell_of_the_bare_face": "2 O", "area_angstrom2": 55.4, "film_principal_strains": [0.0394, -0.0138], "angle_as_laid_between_film_shortest_in_plane_bond_and_face_shortest_repeat_degrees": 0.0, "k_mesh": [4, 4, 1], "electron_barrier_with_HSE06_edges_eV": 0.01, "ceramic_HSE06_gap_on_its_mesh_eV": 3.1, "barrier_range_over_the_middle_atoms_eV": 0.58, "barrier_definition": "The bulk's HSE06 conduction edge, lined up on the electrostatic potential at the slab's middle atoms, less the slab's r²SCAN+rVV10 Fermi level. The range is the span of those atoms' line-ups. That span is between single sites of a thin, relaxed slab, and isn't the mean's error. In 173 test designs the innermost atoms alone moved the mean by at most about 0.25 eV.", "bulk_HSE06_and_r2SCAN_edges_seconds_on_16_CPUs": 1172, "crystals": ["WO₃ is indexed in P21/c, with a = 7.277 Å, b = 7.432 Å, c = 10.402 Å, β = 132.9°, as DFT relaxed it. It started from the Crystallography Open Database's entry 2106382, which PET-MAD relaxed first."], "structure_relaxed_by_PET_MAD": {"cell_angstrom": [[-4.955, 5.329, 0.0], [-5.446, -5.329, 0.0], [0.0, 0.0, 33.24]], "elements": ["O", "O", "O", "O", "O", "W", "O", "W", "W", "O", "W", "O", "O", "O", "O", "O", "O", "O", "O", "O", "O", "W", "O", "W", "W", "O", "W", "O", "O", "O", "O", "O", "O", "O", "O", "O", "O", "W", "O", "W", "W", "O", "W", "O", "O", "O", "O", "O", "O", "O", "O", "O", "O", "W", "O", "W", "W", "O", "W", "O", "O", "O", "O", "O", "Ni", "Ni", "Ni", "Ni", "Ni", "Ni", "Ni", "Ni", "Ni", "Ni", "Ni", "Ni", "Ni", "Ni", "Ni", "Ni", "Ni", "Ni", "Ni", "Ni", "Ni", "Ni", "Ni", "Ni", "Ni", "Ni", "Ni", "Ni", "Ni", "Ni", "Ni", "Ni", "Ni", "Ni", "Ni", "Ni"], "positions_angstrom": [[-7.886, 0.267, 5.506], [-4.631, 2.788, 5.5], [-6.612, -3.973, 7.449], [-1.372, -1.205, 7.168], [-6.393, -1.299, 7.172], [-2.588, -0.074, 7.977], [-6.269, 1.454, 7.33], [-5.461, -2.696, 7.947], [-4.825, 2.874, 7.171], [-3.939, -1.248, 7.955], [-7.607, 0.231, 7.167], [-3.675, 1.396, 7.634], [-3.988, -3.794, 7.674], [-9.043, -1.163, 7.599], [-5.77, -2.612, 9.642], [-2.152, -0.018, 9.65], [-7.35, 0.025, 9.49], [-5.255, 2.887, 9.48], [-4.104, -1.154, 11.272], [-3.635, 1.543, 11.218], [-3.922, -3.795, 11.185], [-2.76, -0.066, 11.748], [-9.214, -1.071, 11.279], [-5.391, -2.744, 11.793], [-4.925, 2.899, 11.188], [-6.543, -4.106, 11.836], [-7.568, 0.192, 11.204], [-6.404, 3.903, 11.801], [-6.691, -1.37, 11.801], [-6.222, 1.307, 11.624], [-4.888, -2.607, 13.429], [-2.996, 0.11, 13.436], [-8.197, 0.11, 13.567], [-4.643, 2.722, 13.574], [-6.478, -4.054, 15.3], [-1.534, -1.39, 15.148], [-6.664, -1.475, 15.148], [-2.416, 0.195, 15.627], [-6.304, 1.201, 15.194], [-5.154, -2.463, 15.655], [-5.176, 2.589, 15.195], [-4.044, -1.082, 15.635], [-7.955, -0.099, 15.241], [-3.695, 1.526, 15.799], [-3.877, -3.808, 15.778], [-9.318, -1.169, 15.728], [-5.487, -2.446, 17.438], [-2.203, -0.004, 17.414], [-7.306, -0.148, 17.347], [-5.598, 2.763, 17.357], [-3.914, -1.1, 19.232], [-3.691, 1.597, 19.038], [-8.777, 1.475, 19.06], [-2.395, 0.261, 19.402], [-9.203, -1.177, 19.114], [-5.067, -2.465, 19.418], [-5.231, 2.647, 19.034], [-6.441, -3.939, 19.421], [-7.772, -0.095, 19.005], [-6.265, 4.02, 19.752], [-6.592, -1.295, 19.796], [-6.296, 1.296, 19.585], [-4.828, -2.737, 21.228], [-2.815, 0.448, 21.194], [-10.512, 1.481, 22.595], [-8.691, 3.262, 22.622], [-12.294, -0.326, 22.616], [-8.861, -0.3, 22.697], [-7.045, 1.469, 22.689], [-10.671, -2.074, 22.663], [-12.211, 3.3, 22.685], [-10.41, 5.054, 22.718], [-14.025, 1.494, 22.549], [-12.255, 1.488, 24.298], [-10.45, 3.258, 24.328], [-8.626, 5.034, 24.312], [-10.621, -0.272, 24.292], [-8.794, 1.488, 24.325], [-6.986, 3.27, 24.295], [-8.968, -2.094, 24.305], [-7.151, -0.288, 24.345], [-5.304, 1.497, 24.311], [-10.527, 1.485, 26.006], [-8.712, 3.262, 26.006], [-12.342, -0.291, 26.006], [-8.875, -0.291, 26.006], [-7.06, 1.485, 26.006], [-10.69, -2.067, 26.006], [-12.179, 3.262, 26.006], [-10.363, 5.038, 26.006], [-13.994, 1.485, 26.006], [-12.26, 1.485, 27.74], [-10.445, 3.262, 27.74], [-8.63, 5.038, 27.74], [-10.609, -0.291, 27.74], [-8.793, 1.485, 27.74], [-6.978, 3.262, 27.74], [-8.957, -2.067, 27.74], [-7.142, -0.291, 27.74], [-5.326, 1.485, 27.74]]}, "structure_relaxed_by_DFT": {"cell_angstrom": [[-4.955, 5.329, 0.0], [-5.446, -5.329, 0.0], [0.0, 0.0, 33.24]], "elements": ["O", "O", "O", "O", "O", "W", "O", "W", "W", "O", "W", "O", "O", "O", "O", "O", "O", "O", "O", "O", "O", "W", "O", "W", "W", "O", "W", "O", "O", "O", "O", "O", "O", "O", "O", "O", "O", "W", "O", "W", "W", "O", "W", "O", "O", "O", "O", "O", "O", "O", "O", "O", "O", "W", "O", "W", "W", "O", "W", "O", "O", "O", "O", "O", "Ni", "Ni", "Ni", "Ni", "Ni", "Ni", "Ni", "Ni", "Ni", "Ni", "Ni", "Ni", "Ni", "Ni", "Ni", "Ni", "Ni", "Ni", "Ni", "Ni", "Ni", "Ni", "Ni", "Ni", "Ni", "Ni", "Ni", "Ni", "Ni", "Ni", "Ni", "Ni", "Ni", "Ni", "Ni", "Ni"], "positions_angstrom": [[-7.886, 0.267, 5.506], [-4.631, 2.788, 5.5], [-6.612, -3.973, 7.449], [-1.372, -1.205, 7.168], [-6.393, -1.299, 7.172], [-2.588, -0.074, 7.977], [-6.269, 1.454, 7.33], [-5.461, -2.696, 7.947], [-4.825, 2.874, 7.171], [-3.939, -1.248, 7.955], [-7.607, 0.231, 7.167], [-3.675, 1.396, 7.634], [-3.988, -3.794, 7.674], [-9.043, -1.163, 7.599], [-5.77, -2.612, 9.642], [-2.152, -0.018, 9.65], [-7.35, 0.025, 9.49], [-5.255, 2.887, 9.48], [-4.104, -1.154, 11.272], [-3.635, 1.543, 11.218], [-3.922, -3.795, 11.185], [-2.76, -0.066, 11.748], [-9.214, -1.071, 11.279], [-5.391, -2.744, 11.793], [-4.925, 2.899, 11.188], [-6.543, -4.106, 11.836], [-7.568, 0.192, 11.204], [-6.404, 3.903, 11.801], [-6.691, -1.37, 11.801], [-6.222, 1.307, 11.624], [-4.888, -2.607, 13.429], [-2.996, 0.11, 13.436], [-8.197, 0.11, 13.567], [-4.643, 2.722, 13.574], [-6.475, -4.051, 15.272], [-1.521, -1.387, 15.115], [-6.667, -1.462, 15.124], [-2.4, 0.179, 15.638], [-6.305, 1.208, 15.206], [-5.183, -2.455, 15.68], [-5.151, 2.593, 15.208], [-4.044, -1.083, 15.649], [-7.952, -0.074, 15.249], [-3.678, 1.527, 15.795], [-3.893, -3.8, 15.781], [-9.318, -1.163, 15.712], [-5.554, -2.45, 17.43], [-2.16, -0.025, 17.399], [-7.341, -0.165, 17.347], [-5.558, 2.812, 17.336], [-3.915, -1.151, 19.199], [-3.711, 1.529, 18.941], [-8.825, 1.44, 19.04], [-2.433, 0.207, 19.409], [-9.178, -1.219, 19.176], [-5.114, -2.502, 19.438], [-5.183, 2.667, 19.016], [-6.476, -3.943, 19.448], [-7.752, -0.072, 19.024], [-6.281, 4.005, 19.737], [-6.576, -1.288, 19.822], [-6.304, 1.304, 19.527], [-4.82, -2.741, 21.226], [-2.886, 0.44, 21.164], [-10.519, 1.47, 22.593], [-8.67, 3.285, 22.612], [-12.284, -0.317, 22.608], [-8.863, -0.289, 22.659], [-7.031, 1.496, 22.646], [-10.668, -2.054, 22.647], [-12.211, 3.3, 22.643], [-10.396, 5.065, 22.672], [-14.024, 1.525, 22.542], [-12.248, 1.508, 24.283], [-10.445, 3.276, 24.299], [-8.628, 5.045, 24.293], [-10.6, -0.26, 24.293], [-8.774, 1.494, 24.294], [-6.977, 3.276, 24.295], [-8.95, -2.076, 24.294], [-7.136, -0.278, 24.316], [-5.304, 1.501, 24.303], [-10.518, 1.498, 26.029], [-8.702, 3.275, 26.029], [-12.333, -0.278, 26.029], [-8.866, -0.278, 26.029], [-7.05, 1.498, 26.029], [-10.681, -2.054, 26.029], [-12.169, 3.275, 26.029], [-10.354, 5.051, 26.029], [-13.985, 1.498, 26.029], [-12.251, 1.498, 27.762], [-10.436, 3.275, 27.762], [-8.62, 5.051, 27.762], [-10.599, -0.278, 27.762], [-8.784, 1.498, 27.762], [-6.969, 3.275, 27.762], [-8.948, -2.054, 27.762], [-7.132, -0.278, 27.762], [-5.317, 1.498, 27.762]]}, "run_times": ["search of a film's placings with PET-MAD (100 atoms): 185 s on 16 vCPUs (AMD EPYC).", "r²SCAN+rVV10 relaxation of a slab, 5 runs (36 to 100 atoms): 40 to 2,591 s each on 16 vCPUs (AMD EPYC, Intel Xeon).", "r²SCAN+rVV10 levels of a slab (100 atoms): 763 s on 16 vCPUs (Intel Xeon)."]}